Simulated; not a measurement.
{"formula": "SrAl2Se4", "space_group": "Cccm", "property": "spin–orbit splittings at the band edges", "method": {"name": "r²SCAN with spin–orbit coupling", "program": "dft", "known_error": "In our tests on 11 semiconductors with no atom heavier than tellurium, r²SCAN's split-off energies were typically 5% under the measured ones (in Carrier and Wei, arXiv:cond-mat/0403409), while its gaps are usually too narrow, and its spin splittings have had only one test against measurement (Sakano et al., arXiv:1205.3005)."}, "notes": ["The bands, and so the gap, were made self-consistent with spin–orbit coupling, with no atom moved.", "The crystal has an inversion, which with time reversal keeps every level twofold, so no band's spins are split.", "Coordinates of k are in the reciprocal axes of the conventional cell.", "The remaining notes are on the crystal's structure and ground state.", "The gap in r²SCAN+rVV10 is typically 20 to 30% too narrow, by our tests."], "values": {"r²SCAN_gap_without_the_coupling_eV": 3.68, "r²SCAN_gap_with_the_coupling_eV": 3.64, "valence_top_at": "near k = (0, 0, 0.4)", "conduction_bottom_at": "zone-boundary point k = (0, 1, 0)", "valence_spin_splitting_meV": 0, "valence_spin_splitting_coefficient_α_eV_Å": 0, "conduction_spin_splitting_meV": 0, "conduction_spin_splitting_coefficient_α_eV_Å": 0}, "structure": {"cell": {"a": 6.202, "b": 10.926, "c": 10.961}, "sites": [["Sr", "4a", 0, 0, 0.25], ["Al", "8l", 0.001, 0.2591, 0], ["Se", "8k", 0.25, 0.25, 0.1671], ["Se", "8l", 0.2365, 0.9167, 0]], "relaxed_in": "r²SCAN+rVV10", "starting_structure": "a calculated one from the Materials Project"}, "ground_state": {"method": "r²SCAN+rVV10", "program": "dft", "energy_above_hull_meV_per_atom": 0, "magnetic_order": "none"}, "notes_on_the_results": {"notes": ["Without the coupling, neither edge is a threefold level that lies clear of the other bands, so no split-off energy is given."]}, "run_times": {"this_property": ["r²SCAN single point, 2 runs (14 atoms): 7 s (32 k-points) and 9 s (108 k-points) on 4 vCPUs (AMD EPYC).", "r²SCAN single point with band energies (14 atoms, 32 k-points, bands at 57 k-points): 9 s on 16 vCPUs (Intel Xeon).", "r²SCAN single point with band energies (14 atoms, 32 k-points, bands at 26 k-points): 24 s on 4 vCPUs (Intel Xeon).", "r²SCAN+SOC single point with band energies (14 atoms, 32 k-points, with a search for the band edges): 9.3 min on 16 vCPUs (AMD EPYC).", "Together these used 2.6 vCPU-hours."]}}